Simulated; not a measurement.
{"formula": "AcAgCl4", "space_group": "C2/m", "property": "relaxed structure and formation energy", "method": {"name": "r²SCAN+rVV10", "program": "dft", "known_error": "On compounds with a large volume per atom in our tests, it missed measured formation enthalpies by 0.06 eV per atom and volumes by 1.7% on average."}, "notes": ["A learned potential took the relaxation's first steps, and DFT finished it. No distortion of lower symmetry was looked for, except any that an order of spins or orbitals brings, so the crystal may be unstable against one.", "The values with spin–orbit coupling rest on a further run, with no atom moved. All the others leave it out.", "The hull is built from a list of measured and predicted phases of these elements, in the same method. Most of those were relaxed by a learned potential and then loosely by DFT, which in a few left the potential's cell as it was.", "In our tests the cohesive energies of 22 transition metals missed by 0.4 eV per atom on average, and a compound carries its elements' errors in proportion.", "The formation energy is relative to fcc Ag, fcc Ac and Cl₂ molecules.", "Our list of phases has no other structure of this formula, so none was compared.", "Actinium has no stable isotope, so this crystal is radioactive.", "r²SCAN+rVV10 puts Cu's and Ag's filled d levels too high, so such a compound's gap is typically 1 to 2 eV too narrow, and can close."], "values": {"formation_energy_eV_per_atom": -2.11, "energy_above_hull_meV_per_atom": 89, "cohesive_energy_eV_per_atom": 4.15, "band_gap_eV": 3.07, "gap_is_direct": false, "least_direct_gap_eV": 3.15, "density_g_per_cm3": 4.84, "volume_Å3_per_atom": 27.24, "magnetic_order": "none", "formation_energy_with_spin_orbit_eV_per_atom": -2.105, "band_gap_with_spin_orbit_eV": 3.05, "least_direct_gap_with_spin_orbit_eV": 3.14, "dimensions_of_bonding": 3, "is_polar": false, "nearest_neighbours_Å": {"Ag–Cl": 2.68, "Ac–Cl": 2.99}, "neighbours": {"Ag": "8 Cl (4 at 2.68 and 4 at 3.33 Å) [distorted AgCl₈ cube]", "Ac": "8 Cl (4 at 2.99 and 4 at 3.00 Å) [AcCl₈ cube]", "Cl": "2 Ag at 2.68 and 3.33 Å and 2 Ac at 2.99 and 3.00 Å"}, "lowest_mixture_of_other_formulas": [{"formula": "AcCl3", "space_group": "P6_3/m", "share_of_atoms": 0.667, "formation_energy_eV_per_atom": -2.962, "structure_is_from": "the Materials Project"}, {"formula": "AgCl", "space_group": "Fm-3m", "share_of_atoms": 0.333, "formation_energy_eV_per_atom": -0.673, "structure_is_from": "the Materials Project"}], "energy_above_that_mixture_meV_per_atom": 89}, "structure": {"cell": {"a": 6.978, "b": 6.951, "c": 6.838, "beta": 99.74}, "sites": [["Ag", "2a", 0, 0, 0], ["Ac", "2d", 0, 0.5, 0.5], ["Cl", "8j", 0.2088, 0.2521, 0.2463]], "relaxed_in": "r²SCAN+rVV10", "before_relaxation": {"source": "a calculated one from the Alexandria database", "space_group": "C2/m", "cell": {"a": 7.092, "b": 7.029, "c": 7.056, "beta": 101.31}, "sites": [["Ag", "2a", 0, 0, 0], ["Ac", "2d", 0, 0.5, 0.5], ["Cl", "8j", 0.1994, 0.2491, 0.254]]}}, "notes_on_the_results": {"notes": ["Through its 8 Cl, Ag shares edges with 4 Ag and 8 Ac. Through its 8 Cl, Ac shares edges with 8 Ag and 4 Ac.", "No moments survive from a start with parallel spins.", "The band gap is indirect, from the zone-boundary point k = (0, 1, 0) to Γ. The least direct gap lies at the zone-boundary point k = (0, 1, 0). Here k is in the reciprocal axes of the conventional cell."]}, "run_times": {"relaxation_and_ground_state": ["The learned potential PET-MAD, first guess at the structure, which DFT may not use (6 atoms): 13 s on 4 vCPUs (AMD EPYC).", "r²SCAN+rVV10 single point, 3 runs (6 atoms): from 16 s (45 k-points) to 51 s (64 k-points, spin-polarised) on 4 vCPUs (Intel Xeon), summing to 1.7 min.", "r²SCAN+rVV10 relaxation (6 atoms, 64 k-points, 7 steps): 1.7 min on 4 vCPUs (Intel Xeon).", "r²SCAN+rVV10 single point with band energies, 2 runs (6 atoms, 64 k-points): 18 s (bands at 15 k-points) and 37 s (bands at 110 k-points) on 4 vCPUs (Intel Xeon).", "r²SCAN+rVV10+SOC single point with band energies (6 atoms, 45 k-points, bands at 10 k-points): 16 s on 16 vCPUs (Intel Xeon).", "Together these used 22 vCPU-minutes."]}}